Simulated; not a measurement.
{"formula": "AgI", "space_group": "P6_3mc", "property": "Bader charges", "method": {"name": "r²SCAN+rVV10, with Bader's analysis of the density", "program": "our DFT code", "known_error": "In our tests on over 100 crystals, our DFT code's and VASP's mean charges of an element differed by 0.01 e in the median, and by about 0.3 e at most, in perchlorates, where our DFT code's match a calculation with all the electrons."}, "notes": ["A Bader charge is not an oxidation state: in a salt it's usually smaller, and in an alloy it also counts how the atoms share the space.", "Our own script averages the atoms' charges, and gives any maximum of the density on a bond between two like atoms of a non-metal or metalloid to those atoms.", "The values leave out spin–orbit coupling.", "The remaining notes are on the crystal's structure and ground state.", "r²SCAN+rVV10 puts Cu's and Ag's filled d levels too high, so such a compound's gap is typically 1 to 2 eV too narrow, and can close.", "With spin–orbit coupling a gap in r²SCAN+rVV10 is usually too narrow, so it needn't be nearer the real one than the gap without."], "structure": {"cell": {"a": 4.443, "c": 14.875}, "sites": [["Ag", "2a", 0, 0, 0], ["Ag", "2b", "1/3", "2/3", 0.1027], ["I", "2a", 0, 0, 0.1923], ["I", "2b", "1/3", "2/3", 0.9102]], "relaxed_in": "r²SCAN+rVV10", "starting_structure": "a calculated one from the Materials Project"}, "values": {"mean_charges_e": {"Ag": 0.31, "I": -0.31}, "mean_basin_volumes_Å3": {"Ag": 21.6, "I": 41.8}}, "ground_state": {"method": "r²SCAN+rVV10", "program": "our DFT code", "energy_above_hull_meV_per_atom": 0, "magnetic_order": "none"}, "run_times": {"this_property": ["Our DFT code, r²SCAN+rVV10 single point with Bader charges (8 atoms, 243 k-points): 28 s on 4 vCPUs (AMD EPYC)."]}}